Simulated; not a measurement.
{"formula": "YPt2Sn", "space_group": "Cmcm", "property": "Mössbauer parameters", "of": {"nucleus": "119Sn"}, "method": {"name": "r²SCAN", "program": "dft", "known_error": "In our tests its isomer shifts missed 27 measured ones by 0.12 mm/s on average, and its splittings were typically a quarter off, and too large for tin(II)."}, "notes": ["The parameters are for atoms at rest. Velocities are for the γ ray of 23.87 keV. The splitting has the sign of eQVzz, for the excited level's tabulated quadrupole moment Q of −132 mb (Stone, IAEA, INDC(NDS)-0833, 2021).", "The isomer shift is against CaSnO₃ or SnO₂, from the density at the nucleus by a straight line that is fitted to the measured shifts of 27 sites. How well it ranks similar crystals hasn't been tested.", "Spin–orbit coupling is left out, which can move the gradients at and beside Pt and Sn. In our tests it moved some heavy elements' by next to nothing, and Bi's in Bi₂Se₃ by over half."], "caution": "The crystal's structure or ground state is in some doubt; see the notes after the results.", "values": {"sites": {"Sn": {"isomer_shift_mm_per_s": 1.69, "quadrupole_splitting_mm_per_s": -0.9, "Vzz_1e21_V_per_m2": 10.8, "asymmetry": 0.05, "Vzz_axis": "along a"}}}, "structure": {"cell": {"a": 3.799, "b": 11.64, "c": 7.297}, "sites": [["Y", "4c", 0, 0.0361, 0.25], ["Pt", "8f", 0, 0.3799, 0.0531], ["Sn", "4c", 0, 0.7599, 0.25]], "relaxed_in": "r²SCAN", "starting_structure": "a calculated one from the Alexandria database"}, "ground_state": {"method": "r²SCAN", "program": "dft", "energy_above_hull_meV_per_atom": 48, "magnetic_order": "none"}, "notes_on_the_results": {"notes": ["By Löwdin's projections, Sn's valence shell holds 1.44 s and 2.84 p electrons, of which the p orbital along the axis of Vzz holds 0.85 electrons, and the two across it 1.00 each on average. These counts move charge from anions to cations, so they compare only between sites with like neighbours, and to about 0.03 electron. In our tests an imbalance of under 0.2 electron followed the gradient poorly. In a few test crystals an s electron was worth about +3.6 mm/s of shift, and a p electron −0.4.", "The remaining notes are on the crystal's structure and ground state.", "The crystal lies 48 meV per atom above another structure of this formula, one from the Materials Project in space group P6_3/mmc."]}, "run_times": {"this_property": ["r²SCAN single point with electric field gradients, 2 runs (8 atoms): 11 s (1,152 k-points) and 24 s (2,400 k-points) on 16 vCPUs.", "r²SCAN single point (8 atoms, 540 k-points): 48 s on 4 vCPUs (Intel Xeon).", "Together these used 13 vCPU-minutes."]}}